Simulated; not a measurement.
{"formula": "ZnO", "space_group": "P6_3mc", "property": "a first look at the phonon spectrum and its stability", "method": {"name": "harmonic phonons in a learned potential, starting from the crystal as relaxed in r²SCAN", "program": "the learned potential PET-OMat", "settings": {"potential": "PET-OMat"}, "run_in": "PET-OMat", "by_quantity": ["standard entropy: PET-OMat, harmonic, on a structure that the potential relaxed and DFT didn't, at 298 K", "heat capacity: PET-OMat, harmonic, at constant volume, on a structure that the potential relaxed and DFT didn't, at 298 K", "highest phonon at Γ without LO–TO splitting: PET-OMat, harmonic, on a structure that the potential relaxed and DFT didn't"], "in_general": "The potential, and not DFT, relaxes the crystal. Force constants come from moving each atom in a supercell. A potential has no electric fields or spins, so the LO–TO splitting is missing. In PET-MAD, 14 of 217 non-magnetic crystals known at room temperature have imaginary modes, and nine in ten of the stable ones' entropies lie within 8% of measured ones (CRC Handbook; Robie and Hemingway, 1995). The potential gives the forces, and no DFT is run. Our own scripts relax the crystal, and find the force constants and frequencies at the calculated wavevectors. phonopy interpolates, and the scripts sum over its modes."}, "notes": ["Dispersion: every mode's frequency in cm⁻¹ along three lines from Γ, in the reciprocal axes of the conventional cell, up to the wave that doubles the primitive cell. A point with * is interpolated."], "values": {"has_no_imaginary_phonon_by_a_learned_potential": true, "lowest_optical_phonon_at_Γ_(negative_if_imaginary)_by_a_learned_potential_in_cm⁻¹": 97, "highest_phonon_at_Γ_without_the_LO_shift_by_a_learned_potential_in_cm⁻¹": 511, "lowest_phonon_among_the_waves_that_double_the_cell_(negative_if_imaginary)_by_a_learned_potential_in_cm⁻¹": 73, "most_imaginary_phonon_(negative_or_0_if_there_is_none)_by_a_learned_potential_in_cm⁻¹": 0, "top_of_the_phonon_spectrum_by_a_learned_potential_in_cm⁻¹": 540, "mean_phonon_frequency_by_a_learned_potential_in_cm⁻¹": 300, "ratio_of_the_lowest_phonon_gap's_upper_edge_to_its_lower_(1_if_there_is_no_gap)_by_a_learned_potential": 1.35, "zero-point_energy_by_a_learned_potential_in_meV_per_atom": 55.9, "vibrational_entropy_at_298_K_by_a_learned_potential_in_J/(K·mol_of_atoms)": 22.8, "harmonic_heat_capacity_at_298_K_by_a_learned_potential_in_J/(K·mol_of_atoms)": 20.4}, "structure": {"cell": {"a": 3.236, "c": 5.21}, "sites": [["Zn", "2b", "1/3", "2/3", 0], ["O", "2b", "1/3", "2/3", 0.3798]], "relaxed_in": "r²SCAN", "starting_structure": "a measured one from the Crystallography Open Database"}, "notes_on_the_results": {"notes": ["Harmonic phonons in the learned potential PET-OMat, which learned PBE, from moving each atom in a supercell at least 13 Å across. The potential itself relaxed the crystal, to 12.41 Å³ per atom, and every value here is for that structure, which DFT didn't relax. The potential has no electric fields, so a polar insulator's LO–TO splitting is missing, and the top of its spectrum may be too low.", "Stability: no mode is imaginary at the wavevectors that were calculated, and the interpolation finds none between them, though it can miss a weak instability to a uniform strain.", "At Γ the optical modes are at 97 (×2), 250, 348, 371 (×2), 402 (×2) and 511 cm⁻¹. The whole spectrum's top is 540 cm⁻¹.", "On the zone's boundary, where a wave doubles the cell, the lowest mode at each point is 73 cm⁻¹ at A, 89 cm⁻¹ at M and 110 cm⁻¹ at L. The softest has 84% of its kinetic energy on Zn and 16% on O, and moves the atoms mostly perpendicular to c. Zn moves furthest.", "Branches, with each element's share of their kinetic energy: 6 from 0 to 258 cm⁻¹ (91% Zn); 6 from 348 to 540 cm⁻¹ (91% O). The gap between them is 90 cm⁻¹ wide, and the frequency of its upper edge is 1.35 times that of its lower edge.", "The mean frequency is 300 cm⁻¹. By element it is 178 for Zn and 423 for O. At 298 K the root-mean-square displacement along one axis, averaged over all directions, is 0.087 Å for Zn and 0.085 Å for O.", "The zero-point energy is 55.9 meV per atom, and the vibrational free energy, with it, is 23 meV per atom at 298 K, −75 at 600 K and −262 at 1000 K. At 298 K the entropy is 22.8 and the heat capacity at constant volume 20.4 J/(K·mol of atoms), which is 82% of 3R. These leave out anharmonicity, thermal expansion and any part of the electrons or spins.", "Along (ζ, 0, 0), ζ = 0: 0 (×3), 97 (×2), 250, 348, 371 (×2), 402 (×2), 511; ζ = 1/8*: 36, 38, 84, 100, 124, 243, 354, 378, 409, 424, 439, 507; ζ = 1/4: 67, 76, 117, 156, 161, 234, 371, 388, 427, 463, 494, 524; ζ = 3/8*: 84, 108, 131, 167, 209, 238, 393, 398, 442, 474, 487, 536; ζ = 1/2: 89, 122, 131, 162, 226, 246, 404, 407, 447, 463, 500, 512.", "Along (ζ, ζ, 0), ζ = 0: as above; ζ = 1/6*: 86, 90, 133, 163, 171, 232, 377, 407, 436, 469, 489, 527; ζ = 1/4: 119, 122, 157, 159, 211, 232, 406, 431, 462, 465, 483, 510; ζ = 1/3*: 135, 141 (×2), 160, 222 (×2), 435 (×2), 445, 482 (×2), 490; ζ = 1/2: 89, 122, 131, 162, 226, 246, 404, 407, 447, 463, 500, 512.", "Along (0, 0, ζ), ζ = 0: as above; ζ = 1/8*: 21 (×2), 51, 95 (×2), 244, 372 (×2), 400, 401 (×2), 514; ζ = 1/4: 41 (×2), 91 (×2), 95, 232, 375 (×2), 398 (×2), 484, 514; ζ = 3/8*: 59 (×2), 84 (×2), 136, 211, 381 (×2), 393 (×2), 511, 523; ζ = 1/2: 73 (×4), 177 (×2), 387 (×4), 520 (×2)."]}, "run_times": {"this_calculation": ["The learned potential PET-OMat, relaxation, and finite-displacement phonons in a supercell (256 atoms, 24 displacements): 17 s on 4 vCPUs (AMD EPYC).", "phonopy, phonon spectrum and thermal properties from given force constants (4 atoms): 2 s on 4 vCPUs (Intel Xeon).", "phonopy, phonon dispersion from given force constants (4 atoms): 1 s on 4 vCPUs (Intel Xeon).", "Together these used 80 vCPU-seconds."]}}